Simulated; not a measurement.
{"formula": "Ba3IrO7", "space_group": "P4/mbm", "property": "magnetic ground state among collinear orders", "method": {"name": "r²SCAN", "program": "The DFT code, and the DFT code for spin–orbit coupling, in r²SCAN's locally collinear form", "known_error": "On oxides and halides that come out as metals without a U in our tests, it told rightly whether a magnet has a net moment or is an antiferromagnet in 25 of 44, and gave moments to 32 of 38 that have no magnetic order. Its competing phases and elements may have used one too. Put on one zero, their energies agreed within 0.13 meV per atom in nine of ten, but about one magnetic run in fifty ended in another state."}, "notes": ["The moments are spins alone, and a site's is that within a sphere whose radius is about 0.4 of its atom's shortest bond. That holds only a third to three quarters of a 4d or 5d ion's spin.", "A label such as O1 counts that element's sites, in the structure's order.", "The values with spin–orbit coupling rest on a further run, with no atom moved and the spins started along c. All the others leave it out.", "The polarisation is averaged over about 0.1 eV.", "Without a U, r²SCAN can turn an insulating oxide or halide with moments into a metal.", "The magnetic orders were compared without spin–orbit coupling, which is strong on Ir, and can change which is lowest.", "r²SCAN can give a metal moments that are too large, or that the real one lacks, and can choose the wrong order."], "caution": "Some of these results are doubtful; see the notes after them.", "values": {"magnetic_order": "ferromagnetic", "kind_of_order_is_decided_in_this_method": false, "net_moment_μB_per_formula_unit": 1.0, "magnetisation_T": 0.067, "site_moments_μB": {"Ir": 0.43, "O1": -0.17, "O2": 0.13, "O3": 0.04}, "spin_polarisation_at_fermi_level_percent": 100, "whole_band_gap_of_the_insulating_spin_eV": 0.33, "with_spin_orbit": {"sizes_of_spin_moments_μB": {"Ir": 0.38, "O": {"from": 0.05, "to": 0.17}}, "net_spin_moment_μB_per_formula_unit": 0.88}, "without_it_on_the_same_k_points": {"sizes_of_spin_moments_μB": {"Ir": 0.44, "O": {"from": 0.04, "to": 0.18}}, "net_spin_moment_μB_per_formula_unit": 1.0}, "list_of_orders": [{"order": "parallel spins", "energy_meV_per_magnetic_atom": 0}, {"order": "spins opposed in half of the Ir–Ir pairs at 5.54 Å and none at 5.66 Å", "energy_meV_per_magnetic_atom": 2.5}, {"order": "spins opposed in all of the Ir–Ir pairs at 5.54 Å and none at 5.66 Å", "energy_meV_per_magnetic_atom": 3.8}, {"order": "spins opposed in half of the Ir–Ir pairs at 5.54 Å and all at 5.66 Å", "energy_meV_per_magnetic_atom": 4.3}]}, "structure": {"cell": {"a": 7.833, "c": 5.663}, "sites": [["Ba", "2a", 0, 0, 0], ["Ba", "4h", 0.1833, 0.6833, 0.5], ["Ir", "2d", 0, 0.5, 0], ["O", "2b", 0, 0, 0.5], ["O", "4g", 0.1701, 0.6701, 0], ["O", "8k", 0.3829, 0.8829, 0.2364]], "relaxed_in": "r²SCAN", "starting_structure": "a calculated one from the Alexandria database"}, "ground_state": {"method": "r²SCAN", "program": "The DFT code, and the DFT code for spin–orbit coupling, in r²SCAN's locally collinear form", "energy_above_hull_meV_per_atom": 112}, "notes_on_the_results": {"notes": ["By their coarse meshes of k-points, the list's energies can be several meV off.", "The magnetic order is undecided, since the lowest states are too close to rank with confidence. One of them has a net moment of 0.1 μB per formula unit, and the values are for another.", "This is the lowest state found from seven collinear starts. The list's distances and energies, per Ir, are from rougher runs with fewer k-points, on the structure relaxed from parallel spins. With the two compared states relaxed and with the full k-points, the best other state lies 2.2 meV per Ir higher. The list leaves out further states, from +8.1 up.", "It is a half-metal, with its gap in the minority spin.", "With spin–orbit coupling, Ir's spin density can point many ways within each atom, and r²SCAN has no unique form for that. The run with it takes the locally collinear form, which follows the spin's direction at each point. The gap and Ir's spin can depend strongly on that choice, and on the code. The projected form, which is the DFT code's default and takes only the spin along one axis, tends to give narrower gaps, and the multicollinear form wider ones. None is known to be the most accurate.", "The integral of the spin density's size, whatever its direction, is 1.41 μB per formula unit with the coupling and 1.44 without it."]}}